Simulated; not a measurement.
{"formula": "Cr2GeO4F2", "space_group": "Pnma", "property": "magnetic ground state among collinear orders", "method": {"name": "r²SCAN+U (U = 1 eV on Cr)", "program": "dft", "known_error": "On oxides and halides with a U in our tests, it told rightly whether a magnet has a net moment or is an antiferromagnet in 158 of 184, missed measured ordered moments by 0.3 μB on average, and gave an order to 10 of 11 that really have none. Its competing phases and elements may have used any of our builds. Put on one zero, their energies agreed within 0.13 meV per atom in nine of ten, but about one magnetic run in fifty ended in another state."}, "notes": ["The moments are spins alone, and a site's is that within a sphere whose radius is about 0.4 of its atom's shortest bond.", "In our tests on oxides, the gap in r²SCAN with a U missed measured ones by 0.5 eV on average, and was about as often too wide as too narrow."], "caution": "Some of these results are doubtful; see the notes after them.", "structure": {"cell": {"a": 9.257, "b": 8.767, "c": 4.871}, "sites": [["Cr", "8d", 0.1304, 0.0828, 0.0928], ["Ge", "4c", 0.4404, 0.25, 0.9013], ["O", "4c", 0.0265, 0.25, 0.2768], ["O", "4c", 0.2512, 0.25, 0.9467], ["O", "8d", 0.0057, 0.586, 0.2197], ["F", "8d", 0.2467, 0.5667, 0.9086]], "relaxed_in": "r²SCAN+U (U = 1 eV on Cr)", "starting_structure": "a guess, made by putting other elements into another crystal's structure, and relaxing or resizing it with learned potentials"}, "values": {"magnetic_order": "antiferromagnetic", "kind_of_order_is_decided_in_this_method": true, "net_moment_μB_per_formula_unit": 0.0, "site_moments_μB": {"Cr": [2.38, -2.38]}, "list_of_orders": [{"order": "the ground state's order (spins opposed in all of the Cr–Cr pairs at 2.95 Å, all at 2.97 Å and all at 3.58 Å)", "energy_meV_per_magnetic_atom": -13.6}, {"order": "spins opposed in all of the Cr–Cr pairs at 2.95 Å, all at 2.97 Å and half at 3.58 Å", "energy_meV_per_magnetic_atom": -11.6}, {"order": "spins opposed in all of the Cr–Cr pairs at 2.95 Å, all at 2.97 Å and none at 3.58 Å", "energy_meV_per_magnetic_atom": -10.4}, {"order": "spins opposed in 3/4 of the Cr–Cr pairs at 2.95 Å, 3/4 at 2.97 Å and 3/4 at 3.58 Å", "energy_meV_per_magnetic_atom": -10.1}, {"order": "parallel spins", "energy_meV_per_magnetic_atom": 0}]}, "ground_state": {"method": "r²SCAN+U", "program": "dft", "energy_above_hull_meV_per_atom": 0}, "notes_on_the_results": {"notes": ["By their coarse meshes of k-points, the list's energies can be several meV off.", "Spins are opposed in all of the Cr–Cr pairs at 2.93 Å and in all at 2.96 Å. The spins form alternating (010) layers, 1.4 to 2.9 Å apart.", "This is the lowest state found from 36 collinear starts. The list's distances and energies, per Cr, are from rougher runs with fewer k-points, on the structure relaxed from parallel spins. With the two compared states relaxed and with the full k-points, this state lies 15.6 meV per Cr below parallel spins. The list leaves out further states, from −9.9 up."]}}